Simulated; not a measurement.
{"property": "energy of a planar fault", "host": "ZnSe", "host_structure": "zinc-blende", "fault": "twin lamella three spacings thick on (1 1 1)", "series": ["The twin lamella three spacings thick on (1 1 1) in zinc-blende crystals", "Planar faults in zinc-blende ZnSe"], "definition": "The energy is the excess over the perfect crystal, for each unit of the fault's area. The energy is the whole inclusion's, with both its faces.", "method": "r²SCAN, with plane waves and PAW, in a periodic cell of 36 atoms with no vacuum, and one fault in its 59 Å. The stacking defines the structure, so none was searched for. The atoms and the cell relaxed along the normal, keeping the threefold symmetry. The plane waves faded out smoothly about a cutoff of 450 eV, with Gaussian smearing of 0.01 eV, and energies are taken to zero width. It was relaxed on 7×7×1 k-points, and its energy is on 12×12×1. The DFT code's search for lower electronic states ran on each final structure, and included magnetic ones. HSE06, PBEsol and LDA repeated it as single points on r²SCAN's structures, at 300, 300 and 300 eV. The structures were scaled by 0.994 for PBEsol and 0.983 for LDA, which brings the pure host to that functional's own volume. HSE06 took the coarser mesh, and its energies add r²SCAN's change from that to the finer one. TASK gave band edges alone. There is no spin–orbit coupling, and no vibration or temperature. Neighbours are listed out to 2.99 Å, or to 1.22 times the nearest one's distance if that is more.", "known_errors": "Against measured intrinsic, I2 and single Shockley faults in 20 semiconductors, the median error was 10% (6 mJ/m²) in r²SCAN, 11% in HSE06, 18% in PBEsol and 29% in LDA. r²SCAN missed by a factor of 1.7 to 4.6 in ZnO, where it was low, and in GaN, InN, BeO, ZnS and ZnSe, where it was high. Other stackings' energies weren't checked. Cells half as long again moved 14 faults' energies by 1.2 mJ/m² (0.5%) on average, and at most by 9 (2.5%).", "fault_energy_mJ_per_m2": {"r2SCAN": 18.5, "HSE06": 12.7, "PBEsol": 18.9, "LDA": 22.0}, "agreement": "The methods agree on the sign. They span 9.3, or 52% of their mean size.", "band_edges": {"about": "These are one-electron levels of the repeated cell, with no exciton. Each shift is from the perfect crystal's edge, aligned by the atoms' potentials midway between faults, and a narrowing over the gap means that the bands overlap. r²SCAN looked for the edges at the crystal's valleys and along lines of the plane's zone, and the other functionals took its best k-points, which are in the cell's first two reciprocal vectors. A share is a level's within 7 Å of a fault's middle, where 28% of the atoms lie. A level that the fault binds weakly or repels depends on the faults' spacing, and on the field that their steps of potential leave between them. A shift away from the gap comes from the repetition, and a lone fault has none. Against 12 measured falls of an exciton's energy at stacking faults, HSE06's narrowing had a median error of 23% (0.03 eV). It was within 15% for six of seven faults in 4H-SiC and 78% too large for the (4,1) fault, and 31 to 52% too small in GaN, ZnO and GaAs. Other boundaries' levels weren't checked. Cells half as long again moved five narrowings by 0.02 eV (14%) on average, and more than doubled 3C-SiC's, which is polar.", "HSE06": {"perfect_gap_eV": 2.42, "narrowing_eV": -0.003, "last_filled_level": {"shift_eV": 0.005, "share_near_a_fault": 0.4, "k_in_the_plane": [0.0, 0.0]}, "first_empty_level": {"shift_eV": 0.007, "share_near_a_fault": 0.25, "k_in_the_plane": [0.0, 0.0]}}, "r2SCAN": {"perfect_gap_eV": 1.875, "narrowing_eV": -0.003, "last_filled_level": {"shift_eV": 0.004, "share_near_a_fault": 0.39, "k_in_the_plane": [0.0, 0.0]}, "first_empty_level": {"shift_eV": 0.008, "share_near_a_fault": 0.25, "k_in_the_plane": [0.0, 0.0]}}, "TASK": {"perfect_gap_eV": 2.937, "narrowing_eV": -0.005, "last_filled_level": {"shift_eV": 0.004, "share_near_a_fault": 0.37, "k_in_the_plane": [0.0, 0.0]}, "first_empty_level": {"shift_eV": 0.009, "share_near_a_fault": 0.23, "k_in_the_plane": [0.0, 0.0]}}, "agreement_on_the_narrowing": "Every method is within 0.01 of zero."}, "rise_in_an_electron's_potential_energy_across_the_fault_towards_the_cation_face_eV": {"r2SCAN": 0.013, "HSE06": 0.017, "PBEsol": 0.009, "LDA": 0.001}, "at_the_fault_r2SCAN": {"energy_for_each_cell_of_the_plane_meV": 16.1, "area_of_that_cell_ang2": 13.9, "on_the_coarser_mesh_mJ_per_m2": 18.4, "expansion_along_the_normal_ang": 0.024, "before_relaxing_mJ_per_m2": 19.0, "layers_by_cubic_or_hexagonal_stacking": "ccccccchcchccccccc", "nearest_inequivalent_atoms": [{"element": "Se", "height_ang": -3.68, "stacking": "hexagonal", "neighbours_ang": "3 Zn at 2.454, 1 Zn at 2.459", "bader_charge_e": -0.84}, {"element": "Zn", "height_ang": -2.86, "stacking": "cubic", "neighbours_ang": "4 Se at 2.454", "bader_charge_e": 0.84}, {"element": "Se", "height_ang": -0.41, "stacking": "cubic", "neighbours_ang": "4 Zn at 2.454", "bader_charge_e": -0.84}, {"element": "Zn", "height_ang": 0.41, "stacking": "cubic", "neighbours_ang": "4 Se at 2.454", "bader_charge_e": 0.84}, {"element": "Se", "height_ang": 2.86, "stacking": "cubic", "neighbours_ang": "4 Zn at 2.455", "bader_charge_e": -0.84}, {"element": "Zn", "height_ang": 3.68, "stacking": "hexagonal", "neighbours_ang": "4 Se at 2.456", "bader_charge_e": 0.84}]}, "perfect_crystal_r2SCAN": {"space_group": "F-43m (216)", "unstrained_cell_to_which_the_indices_refer": {"a_ang": 5.667, "b_ang": 5.667, "c_ang": 5.667, "alpha": 90.0, "beta": 90.0, "gamma": 90.0}, "bulk_modulus_at_fixed_shape_and_sites_GPa": 65, "unstrained_gap_eV": 1.88, "atoms": [{"element": "Se", "neighbours_ang": "4 Zn at 2.454", "bader_charge_e": -0.84}, {"element": "Zn", "neighbours_ang": "4 Se at 2.454", "bader_charge_e": 0.84}]}, "structure_r2SCAN": {"space_group": "P3m1 (156)", "cell_ang": [[4.007, 0.0, 0.0], [2.003, 3.47, 0.0], [0.0, 0.0, 58.913]], "atoms_ang": ["Zn 0.000 0.000 -0.012", "Se 0.000 0.000 2.442", "Zn 4.007 2.313 3.260", "Se 4.007 2.313 5.713", "Zn 2.003 1.157 6.531", "Se 2.003 1.157 8.985", "Zn 0.000 0.000 9.803", "Se 0.000 0.000 12.257", "Zn 4.007 2.313 13.075", "Se 4.007 2.313 15.528", "Zn 2.003 1.157 16.346", "Se 2.003 1.157 18.800", "Zn 0.000 0.000 19.618", "Se 0.000 0.000 22.071", "Zn 4.007 2.313 22.894", "Se 4.007 2.313 25.354", "Zn 0.000 0.000 26.174", "Se 0.000 0.000 28.627", "Zn 2.003 1.157 29.444", "Se 2.003 1.157 31.898", "Zn 4.007 2.313 32.721", "Se 4.007 2.313 35.180", "Zn 2.003 1.157 36.000", "Se 2.003 1.157 38.453", "Zn 0.000 0.000 39.271", "Se 0.000 0.000 41.725", "Zn 4.007 2.313 42.542", "Se 4.007 2.313 44.996", "Zn 2.003 1.157 45.814", "Se 2.003 1.157 48.268", "Zn 0.000 0.000 49.086", "Se 0.000 0.000 51.540", "Zn 4.007 2.313 52.357", "Se 4.007 2.313 54.811", "Zn 2.003 1.157 55.629", "Se 2.003 1.157 58.083"]}, "run_times": ["r²SCAN relaxation of the perfect crystal, in the DFT code (2 atoms): 9 s on 8 vCPUs (AMD EPYC).", "r²SCAN relaxation of a fault, with single points of it and of the perfect crystal, in the DFT code (36 atoms): 347 s on 16 vCPUs (Intel Xeon 6975P-C).", "HSE06 single points on r²SCAN's structures, in the DFT code (36 atoms): 1,356 s on 16 vCPUs (Intel Xeon Platinum 8488C).", "PBEsol search for the perfect crystal's volume, in the DFT code (2 atoms): 4 s on 8 vCPUs (AMD EPYC).", "PBEsol single points on r²SCAN's structures, in the DFT code (36 atoms): 107 s on 16 vCPUs (Intel Xeon).", "LDA search for the perfect crystal's volume, in the DFT code (2 atoms): 4 s on 8 vCPUs (AMD EPYC).", "LDA single points on r²SCAN's structures, in the DFT code (36 atoms): 68 s on 16 vCPUs (AMD EPYC).", "TASK single points on r²SCAN's structures, in the DFT code (36 atoms): 179 s on 16 vCPUs (AMD EPYC)."]}